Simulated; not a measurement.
{"material": "amorphous Al₂O₃ on GaP", "family": "amorphous insulators on silicon, germanium and other cubic channels", "design": {"channel": "GaP", "host": "Al", "guest": null, "share": 0.5, "nitrogen": 0}, "what": "one periodic stack of amorphous Al₂O₃ and GaP(001), with two interfaces", "formula": "Al58Ga48O99P40", "method": "A stack is periodic, with two abrupt interfaces on GaP(001), and has no native oxide, interlayer, hydrogen or fixed charge. Both of the channel's faces end in Ga. The insulator has just enough extra anions to take the electrons of the faces' cut bonds. The insulator was melted and quenched between the faces by the learned potential PET-MAD, with every mass set to 25 u, under restraints that keep the channel whole, its back bonds free of anions, the anions apart and the film unpolarised. Then r²SCAN relaxed it for up to about eight steps at one k-point, with the channel's inner planes held, and lined up the two sides by the potentials at their atoms. The insulator's edges are medians over 6 cells of the glass alone, which PET-MAD quenched and r²SCAN relaxed. They are from PBE0 with 1/ε∞ of exact exchange, in one snapshot of PET-MAD's zero-point and 300 K vibrations. The channel's edges are HSE06's at r²SCAN's lattice, with the valence edge raised as spin–orbit coupling raises r²SCAN's. The code is our DFT code, but for the channel's lattice and spin–orbit shift and the glass's ε∞, which are VASP's.", "check_against_measurements": {"summary": "This method failed its check, against internal photoemission from one group on 12 channels and photoemission from seven groups on silicon. Between channels, a change in the insulator's conduction edge over the channel's valence edge was 0.68 eV off (root mean square), where 0.5 was allowed and predicting no change gives 0.70. A change of insulator was 0.69 eV off for electrons, against 0.64, and 0.87 for holes, against 0.92. Without silica, both were about twice as far off as predicting no change. Against internal photoemission, the conduction edges of insulators other than silica lay 0.5 eV too low on silicon, on average, and 0.5 eV too high on germanium. Barriers for holes were 0.7 eV too high on average, and Al₂O₃'s and HfO₂'s on silicon 0.9 to 2.3 eV too high. Nine of the alloy channels weren't compared, SiGe among them. The channel's gap, which the barrier for electrons subtracts, is unchecked, as are the density, the permittivity and the bonds.", "properties": {}}, "caveats": ["The potential feels no long-range field, and it sets where the ions near the interface end up, and so the interface's dipole. Melting eight pairs again in r²SCAN moved their mean barriers by up to 0.7 eV, and the standard errors leave that out.", "A stack has a gap if r²SCAN gives it over 0.3 eV at its one k-point. The others are averaged in, and the mean is unsound if they are the majority.", "By our own rule, a cell is partly crystallised if its cations' strongest Bragg peak is over half a perfect crystal's. Glassy ones have 0.15 to 0.4 of it, and some lie between.", "The hybrid's gaps of these glasses can miss those of real films by about 2 eV either way. Silica's is 9.9 eV against a measured 8.9 (Afanas'ev and Stesmans, 2000)."], "against_photoemission": "In this design's mean, the insulator's conduction edge over the channel's valence edge is within 0.1 eV of one group's measured value, and the barrier for holes is 1.12 eV above what follows from that group's gap of the insulator.", "this_stack": {"electron_barrier_ev": 1.516, "hole_barrier_ev": 3.497, "r2scan_gap_at_one_k_point_ev": 2.276}, "mean_of_all_stacks": {"electron_barrier_ev": 1.898, "hole_barrier_ev": 3.115, "percent_with_a_gap": 100.0}, "partly_crystallised": false, "strongest_bragg_peak_of_the_cations": 0.146, "mean_atom_of_the_channel_faces": {"bonds_to_insulator_anions": 2.062, "bonds_to_insulator_cations": 0.188, "bonds_along_the_face": 0.0, "share_with_under_four_bonds": 0.062}, "largest_force_left_ev_angstrom": 0.652, "quench_ps": 13.8, "structure_from_learned_potential": {"lattice_angstrom": [[10.9, 0.0, 0.0], [0.0, 10.9, 0.0], [0.0, 0.0, 32.228]], "sites_fractional": [["Ga", 0.9628, 0.974, 0.4307], ["Ga", 0.2508, 0.2543, 0.4047], ["Ga", 0.0279, 0.5337, 0.4254], ["Ga", 0.2513, 0.7776, 0.4161], ["Ga", 0.4858, 0.0023, 0.4197], ["Ga", 0.7192, 0.2016, 0.4248], ["Ga", 0.5204, 0.5148, 0.4237], ["Ga", 0.7419, 0.7361, 0.4372], ["P", 0.1225, 0.3952, 0.378], ["P", 0.3841, 0.1284, 0.3721], ["P", 0.1089, 0.8853, 0.379], ["P", 0.3797, 0.6321, 0.3818], ["P", 0.6305, 0.3706, 0.3846], ["P", 0.8739, 0.1183, 0.3837], ["P", 0.6239, 0.8688, 0.3854], ["P", 0.873, 0.6321, 0.3858], ["Ga", 0.9966, 0.2503, 0.3394], ["Ga", 0.2459, 0.9993, 0.3365], ["Ga", 0.9952, 0.7487, 0.3385], ["Ga", 0.2565, 0.5103, 0.3372], ["Ga", 0.5098, 0.2599, 0.336], ["Ga", 0.7463, 0.9941, 0.3404], ["Ga", 0.5046, 0.7537, 0.3391], ["Ga", 0.7545, 0.5012, 0.3411], ["P", 0.125, 0.125, 0.2959], ["P", 0.375, 0.375, 0.2959], ["P", 0.125, 0.625, 0.2959], ["P", 0.375, 0.875, 0.2959], ["P", 0.625, 0.125, 0.2959], ["P", 0.875, 0.375, 0.2959], ["P", 0.625, 0.625, 0.2959], ["P", 0.875, 0.875, 0.2959], ["Ga", 0.0, 0.0, 0.2537], ["Ga", 0.25, 0.25, 0.2537], ["Ga", 0.0, 0.5, 0.2537], ["Ga", 0.25, 0.75, 0.2537], ["Ga", 0.5, 0.0, 0.2537], ["Ga", 0.75, 0.25, 0.2537], ["Ga", 0.5, 0.5, 0.2537], ["Ga", 0.75, 0.75, 0.2537], ["P", 0.125, 0.375, 0.2114], ["P", 0.375, 0.125, 0.2114], ["P", 0.125, 0.875, 0.2114], ["P", 0.375, 0.625, 0.2114], ["P", 0.625, 0.375, 0.2114], ["P", 0.875, 0.125, 0.2114], ["P", 0.625, 0.875, 0.2114], ["P", 0.875, 0.625, 0.2114], ["Ga", 0.0, 0.25, 0.1691], ["Ga", 0.25, 0.0, 0.1691], ["Ga", 0.0, 0.75, 0.1691], ["Ga", 0.25, 0.5, 0.1691], ["Ga", 0.5, 0.25, 0.1691], ["Ga", 0.75, 0.0, 0.1691], ["Ga", 0.5, 0.75, 0.1691], ["Ga", 0.75, 0.5, 0.1691], ["P", 0.125, 0.125, 0.1268], ["P", 0.375, 0.375, 0.1268], ["P", 0.125, 0.625, 0.1268], ["P", 0.375, 0.875, 0.1268], ["P", 0.625, 0.125, 0.1268], ["P", 0.875, 0.375, 0.1268], ["P", 0.625, 0.625, 0.1268], ["P", 0.875, 0.875, 0.1268], ["Ga", 0.9989, 0.9997, 0.0829], ["Ga", 0.2533, 0.2488, 0.0844], ["Ga", 0.9985, 0.5016, 0.0862], ["Ga", 0.255, 0.7455, 0.0839], ["Ga", 0.4993, 0.0051, 0.0842], ["Ga", 0.7492, 0.2523, 0.0836], ["Ga", 0.5057, 0.4975, 0.0829], ["Ga", 0.7576, 0.7471, 0.0825], ["P", 0.1265, 0.3785, 0.0468], ["P", 0.3801, 0.1349, 0.0383], ["P", 0.133, 0.8759, 0.0409], ["P", 0.3802, 0.618, 0.0409], ["P", 0.6392, 0.3818, 0.0367], ["P", 0.8761, 0.1322, 0.0408], ["P", 0.6303, 0.8824, 0.0444], ["P", 0.8878, 0.6187, 0.0395], ["Ga", 0.0107, 0.2618, 0.0016], ["Ga", 0.2745, 0.9844, 0.0002], ["Ga", 0.0438, 0.7222, 0.0001], ["Ga", 0.2407, 0.4963, 0.0006], ["Ga", 0.5194, 0.2517, 0.9952], ["Ga", 0.7321, 0.0248, 0.0016], ["Ga", 0.5032, 0.7594, 0.0039], ["Ga", 0.7934, 0.4731, 0.9897], ["O", 0.1555, 0.2427, 0.5993], ["O", 0.9394, 0.3934, 0.6284], ["O", 0.2019, 0.8298, 0.515], ["O", 0.6954, 0.4215, 0.6109], ["Al", 0.1119, 0.6929, 0.8352], ["Al", 0.7408, 0.4949, 0.7579], ["Al", 0.2273, 0.636, 0.9169], ["O", 0.0445, 0.6244, 0.5303], ["Al", 0.6295, 0.0441, 0.9238], ["Al", 0.2296, 0.0415, 0.468], ["O", 0.4349, 0.2187, 0.5012], ["Al", 0.3615, 0.5443, 0.8359], ["O", 0.0871, 0.6525, 0.8872], ["O", 0.9386, 0.3853, 0.9699], ["O", 0.9534, 0.3281, 0.8084], ["Al", 0.3297, 0.7766, 0.5463], ["O", 0.2565, 0.0057, 0.9419], ["O", 0.5842, 0.4689, 0.744], ["Al", 0.6252, 0.2228, 0.8319], ["O", 0.7113, 0.8784, 0.5461], ["O", 0.9732, 0.7665, 0.9514], ["O", 0.11, 0.9903, 0.5858], ["Al", 0.4155, 0.656, 0.6873], ["Al", 0.6266, 0.5296, 0.8432], ["O", 0.0492, 0.8314, 0.6489], ["Al", 0.1176, 0.0777, 0.9264], ["O", 0.8113, 0.5652, 0.5652], ["Al", 0.8731, 0.3387, 0.4961], ["O", 0.5126, 0.7011, 0.7276], ["O", 0.4143, 0.2911, 0.7238], ["Al", 0.8877, 0.5714, 0.5141], ["O", 0.4757, 0.7848, 0.5091], ["O", 0.0039, 0.9678, 0.9053], ["O", 0.6054, 0.3704, 0.8556], ["O", 0.248, 0.3946, 0.957], ["Al", 0.294, 0.8329, 0.85], ["O", 0.9062, 0.4769, 0.7533], ["O", 0.7177, 0.8476, 0.6935], ["O", 0.7481, 0.1731, 0.5922], ["O", 0.9248, 0.2394, 0.8927], ["Al", 0.4621, 0.3826, 0.5212], ["O", 0.9852, 0.6293, 0.6174], ["Al", 0.9843, 0.9547, 0.619], ["O", 0.131, 0.8537, 0.8355], ["Al", 0.3349, 0.1829, 0.5428], ["O", 0.9542, 0.9037, 0.5401], ["O", 0.5913, 0.1074, 0.4497], ["O", 0.5839, 0.0546, 0.5397], ["O", 0.5043, 0.5959, 0.8139], ["O", 0.8172, 0.5799, 0.9453], ["O", 0.6083, 0.5986, 0.8889], ["O", 0.7724, 0.2213, 0.4786], ["Al", 0.2702, 0.3705, 0.6066], ["O", 0.3149, 0.6303, 0.518], ["O", 0.8026, 0.631, 0.6618], ["Al", 0.0632, 0.9861, 0.855], ["O", 0.4861, 0.3319, 0.9437], ["O", 0.5414, 0.238, 0.7851], ["Al", 0.1684, 0.6749, 0.4994], ["Al", 0.3801, 0.9034, 0.9268], ["O", 0.6083, 0.3163, 0.5354], ["O", 0.1514, 0.1097, 0.8733], ["O", 0.1482, 0.468, 0.5884], ["O", 0.0484, 0.5649, 0.6945], ["O", 0.918, 0.4945, 0.879], ["O", 0.7685, 0.164, 0.8174], ["Al", 0.9149, 0.2057, 0.8421], ["Al", 0.7289, 0.2558, 0.6367], ["O", 0.6202, 0.3174, 0.6747], ["O", 0.8268, 0.9025, 0.4563], ["Al", 0.8459, 0.0506, 0.786], ["O", 0.4079, 0.4061, 0.6384], ["O", 0.2192, 0.7364, 0.589], ["O", 0.5388, 0.5338, 0.5424], ["Al", 0.2122, 0.8227, 0.6373], ["Al", 0.9412, 0.1466, 0.6913], ["O", 0.6223, 0.1621, 0.8855], ["O", 0.9569, 0.3126, 0.5403], ["O", 0.082, 0.1467, 0.9711], ["Al", 0.598, 0.1801, 0.5039], ["O", 0.3567, 0.2558, 0.879], ["Al", 0.4637, 0.563, 0.7598], ["Al", 0.552, 0.8936, 0.5378], ["Al", 0.6923, 0.6721, 0.9249], ["Al", 0.5882, 0.3077, 0.7328], ["O", 0.3199, 0.5171, 0.889], ["O", 0.9651, 0.0602, 0.8228], ["O", 0.597, 0.643, 0.4531], ["O", 0.7709, 0.9766, 0.9453], ["O", 0.3561, 0.1264, 0.5947], ["O", 0.4306, 0.8775, 0.5762], ["Al", 0.8043, 0.8032, 0.7399], ["O", 0.288, 0.1748, 0.7996], ["O", 0.2732, 0.681, 0.8255], ["O", 0.4448, 0.471, 0.473], ["Al", 0.8831, 0.3726, 0.9174], ["Al", 0.8852, 0.8793, 0.9262], ["Al", 0.2994, 0.1325, 0.851], ["O", 0.2385, 0.0666, 0.5222], ["O", 0.7911, 0.9101, 0.7767], ["Al", 0.035, 0.3436, 0.584], ["Al", 0.7091, 0.0229, 0.5804], ["O", 0.3558, 0.532, 0.7162], ["O", 0.5894, 0.9965, 0.6275], ["Al", 0.1044, 0.6213, 0.5821], ["O", 0.3409, 0.3447, 0.5569], ["O", 0.7848, 0.1284, 0.6733], ["Al", 0.5645, 0.445, 0.6435], ["O", 0.2851, 0.9705, 0.6426], ["Al", 0.9325, 0.6416, 0.9117], ["O", 0.7418, 0.6532, 0.741], ["Al", 0.9666, 0.6958, 0.6681], ["Al", 0.3808, 0.2836, 0.7796], ["Al", 0.4278, 0.994, 0.6145], ["O", 0.9154, 0.1326, 0.7457], ["O", 0.2003, 0.3711, 0.6643], ["O", 0.2022, 0.1868, 0.45], ["O", 0.1705, 0.6293, 0.9693], ["O", 0.7475, 0.3239, 0.747], ["Al", 0.6838, 0.4583, 0.5503], ["O", 0.8176, 0.7594, 0.896], ["Al", 0.3389, 0.3928, 0.6902], ["Al", 0.6079, 0.3148, 0.9083], ["O", 0.0757, 0.9877, 0.4723], ["Al", 0.8357, 0.8518, 0.5108], ["O", 0.827, 0.7021, 0.4894], ["O", 0.3332, 0.9332, 0.4418], ["O", 0.9526, 0.7523, 0.7239], ["O", 0.5532, 0.6009, 0.6589], ["Al", 0.9936, 0.6069, 0.7449], ["O", 0.7691, 0.4588, 0.5028], ["O", 0.9701, 0.4605, 0.4719], ["O", 0.1442, 0.6587, 0.4459], ["Al", 0.1921, 0.0936, 0.618], ["O", 0.6142, 0.1237, 0.9728], ["O", 0.3532, 0.4413, 0.7935], ["O", 0.2999, 0.734, 0.6676], ["O", 0.5293, 0.9307, 0.9145], ["Al", 0.6611, 0.6813, 0.6929], ["O", 0.0371, 0.0816, 0.6532], ["O", 0.3072, 0.7736, 0.9017], ["Al", 0.1029, 0.9565, 0.5303], ["Al", 0.8439, 0.5372, 0.6173], ["O", 0.3849, 0.8609, 0.9809], ["O", 0.7325, 0.3623, 0.9356], ["Al", 0.722, 0.9768, 0.6601], ["O", 0.9836, 0.3007, 0.7033], ["O", 0.76, 0.5197, 0.8127], ["Al", 0.4825, 0.6216, 0.4995], ["Al", 0.9066, 0.3054, 0.7534], ["O", 0.3514, 0.9763, 0.856], ["O", 0.8233, 0.948, 0.6179], ["Al", 0.0473, 0.4156, 0.6721], ["Al", 0.917, 0.4845, 0.8231], ["O", 0.0208, 0.6096, 0.8013], ["Al", 0.3447, 0.3665, 0.9166], ["O", 0.6118, 0.7011, 0.9685]]}, "structure_after_r2scan": {"lattice_angstrom": [[10.9, 0.0, 0.0], [0.0, 10.9, 0.0], [0.0, 0.0, 32.228]], "sites_fractional": [["Ga", 0.9199, 0.0047, 0.4422], ["Ga", 0.236, 0.2444, 0.4077], ["Ga", 0.0218, 0.5305, 0.4232], ["Ga", 0.2431, 0.7702, 0.4153], ["Ga", 0.4743, 0.9987, 0.4209], ["Ga", 0.7194, 0.1966, 0.4251], ["Ga", 0.5122, 0.5059, 0.4232], ["Ga", 0.7303, 0.7306, 0.4395], ["P", 0.1189, 0.3904, 0.378], ["P", 0.3786, 0.1296, 0.3742], ["P", 0.1087, 0.8892, 0.38], ["P", 0.3756, 0.6271, 0.382], ["P", 0.6317, 0.3669, 0.3859], ["P", 0.8628, 0.107, 0.3807], ["P", 0.6156, 0.8652, 0.3873], ["P", 0.8681, 0.6352, 0.3862], ["Ga", 0.9938, 0.2455, 0.3394], ["Ga", 0.2435, 0.9947, 0.3371], ["Ga", 0.9979, 0.7525, 0.3395], ["Ga", 0.2535, 0.5059, 0.337], ["Ga", 0.5081, 0.2575, 0.3371], ["Ga", 0.7385, 0.9856, 0.3392], ["Ga", 0.5002, 0.7501, 0.3391], ["Ga", 0.7542, 0.501, 0.3414], ["P", 0.125, 0.125, 0.2959], ["P", 0.375, 0.375, 0.2959], ["P", 0.125, 0.625, 0.2959], ["P", 0.375, 0.875, 0.2959], ["P", 0.625, 0.125, 0.2959], ["P", 0.875, 0.375, 0.2959], ["P", 0.625, 0.625, 0.2959], ["P", 0.875, 0.875, 0.2959], ["Ga", 0.0, 0.0, 0.2537], ["Ga", 0.25, 0.25, 0.2537], ["Ga", 0.0, 0.5, 0.2537], ["Ga", 0.25, 0.75, 0.2537], ["Ga", 0.5, 0.0, 0.2537], ["Ga", 0.75, 0.25, 0.2537], ["Ga", 0.5, 0.5, 0.2537], ["Ga", 0.75, 0.75, 0.2537], ["P", 0.125, 0.375, 0.2114], ["P", 0.375, 0.125, 0.2114], ["P", 0.125, 0.875, 0.2114], ["P", 0.375, 0.625, 0.2114], ["P", 0.625, 0.375, 0.2114], ["P", 0.875, 0.125, 0.2114], ["P", 0.625, 0.875, 0.2114], ["P", 0.875, 0.625, 0.2114], ["Ga", 0.0, 0.25, 0.1691], ["Ga", 0.25, 0.0, 0.1691], ["Ga", 0.0, 0.75, 0.1691], ["Ga", 0.25, 0.5, 0.1691], ["Ga", 0.5, 0.25, 0.1691], ["Ga", 0.75, 0.0, 0.1691], ["Ga", 0.5, 0.75, 0.1691], ["Ga", 0.75, 0.5, 0.1691], ["P", 0.125, 0.125, 0.1268], ["P", 0.375, 0.375, 0.1268], ["P", 0.125, 0.625, 0.1268], ["P", 0.375, 0.875, 0.1268], ["P", 0.625, 0.125, 0.1268], ["P", 0.875, 0.375, 0.1268], ["P", 0.625, 0.625, 0.1268], ["P", 0.875, 0.875, 0.1268], ["Ga", 0.9985, 0.0, 0.0834], ["Ga", 0.2529, 0.2476, 0.0841], ["Ga", 0.0002, 0.4993, 0.086], ["Ga", 0.2532, 0.747, 0.0841], ["Ga", 0.4991, 0.0037, 0.0841], ["Ga", 0.7492, 0.251, 0.0833], ["Ga", 0.5059, 0.496, 0.0832], ["Ga", 0.7554, 0.7468, 0.0835], ["P", 0.1243, 0.3732, 0.0447], ["P", 0.3765, 0.1291, 0.0381], ["P", 0.128, 0.8758, 0.0414], ["P", 0.3812, 0.62, 0.0423], ["P", 0.6357, 0.3783, 0.0363], ["P", 0.8733, 0.1271, 0.0398], ["P", 0.6278, 0.8779, 0.0443], ["P", 0.8835, 0.6183, 0.0409], ["Ga", 0.0021, 0.2571, 0.9997], ["Ga", 0.2734, 0.9745, 0.9997], ["Ga", 0.0338, 0.7241, 0.001], ["Ga", 0.2351, 0.5088, 0.004], ["Ga", 0.5152, 0.2445, 0.9952], ["Ga", 0.7259, 0.0194, 0.0011], ["Ga", 0.5028, 0.756, 0.0022], ["Ga", 0.7902, 0.4767, 0.9926], ["O", 0.1418, 0.2192, 0.5979], ["O", 0.9223, 0.3675, 0.6275], ["O", 0.1863, 0.8083, 0.5166], ["O", 0.6785, 0.3951, 0.608], ["Al", 0.0953, 0.6655, 0.8373], ["Al", 0.7251, 0.4714, 0.756], ["Al", 0.2212, 0.5977, 0.921], ["O", 0.0306, 0.606, 0.5305], ["Al", 0.6157, 0.0274, 0.924], ["Al", 0.2006, 0.0247, 0.4668], ["O", 0.3962, 0.1969, 0.4998], ["Al", 0.3434, 0.5223, 0.8301], ["O", 0.0788, 0.6229, 0.8902], ["O", 0.9232, 0.3786, 0.9696], ["O", 0.9375, 0.3038, 0.8076], ["Al", 0.3113, 0.751, 0.5482], ["O", 0.2424, 0.9873, 0.9423], ["O", 0.5695, 0.4455, 0.7409], ["Al", 0.6098, 0.2039, 0.831], ["O", 0.6892, 0.8567, 0.549], ["O", 0.9536, 0.7512, 0.9526], ["O", 0.1052, 0.9605, 0.5866], ["Al", 0.394, 0.634, 0.6844], ["Al", 0.6075, 0.5103, 0.8416], ["O", 0.0244, 0.8076, 0.6462], ["Al", 0.1078, 0.0655, 0.9263], ["O", 0.7955, 0.5351, 0.562], ["Al", 0.8907, 0.3193, 0.4909], ["O", 0.4948, 0.6772, 0.7243], ["O", 0.3998, 0.2637, 0.7224], ["Al", 0.8766, 0.5483, 0.512], ["O", 0.4558, 0.7601, 0.5112], ["O", 0.99, 0.956, 0.9081], ["O", 0.5812, 0.3512, 0.8548], ["O", 0.2526, 0.4497, 0.9503], ["Al", 0.275, 0.8032, 0.8534], ["O", 0.8921, 0.4549, 0.7542], ["O", 0.6987, 0.8242, 0.6925], ["O", 0.7251, 0.1527, 0.5902], ["O", 0.9063, 0.2269, 0.8924], ["Al", 0.4407, 0.3633, 0.5185], ["O", 0.9642, 0.6033, 0.6158], ["Al", 0.9609, 0.9223, 0.6106], ["O", 0.1114, 0.8275, 0.8405], ["Al", 0.3019, 0.1655, 0.5443], ["O", 0.9356, 0.8838, 0.5487], ["O", 0.588, 0.1078, 0.4519], ["O", 0.5546, 0.0289, 0.5402], ["O", 0.4877, 0.5728, 0.8099], ["O", 0.8038, 0.5611, 0.9431], ["O", 0.596, 0.5869, 0.8862], ["O", 0.8392, 0.1865, 0.4663], ["Al", 0.255, 0.3484, 0.6067], ["O", 0.2978, 0.6052, 0.5196], ["O", 0.7816, 0.6036, 0.6599], ["Al", 0.0458, 0.9646, 0.8567], ["O", 0.4689, 0.319, 0.944], ["O", 0.5302, 0.2183, 0.7836], ["Al", 0.1547, 0.6547, 0.499], ["Al", 0.366, 0.8851, 0.9243], ["O", 0.5893, 0.2889, 0.5276], ["O", 0.1354, 0.0894, 0.8723], ["O", 0.1332, 0.447, 0.5902], ["O", 0.0289, 0.5403, 0.6933], ["O", 0.9, 0.4792, 0.8769], ["O", 0.7524, 0.1421, 0.8171], ["Al", 0.898, 0.1846, 0.8424], ["Al", 0.7112, 0.2329, 0.6354], ["O", 0.6036, 0.2964, 0.6726], ["O", 0.8002, 0.8981, 0.4644], ["Al", 0.8299, 0.0269, 0.7859], ["O", 0.3917, 0.381, 0.6375], ["O", 0.2028, 0.7116, 0.5907], ["O", 0.5274, 0.505, 0.5401], ["Al", 0.1898, 0.8045, 0.6378], ["Al", 0.9242, 0.1222, 0.6897], ["O", 0.6028, 0.1422, 0.8845], ["O", 0.9581, 0.2959, 0.5381], ["O", 0.0895, 0.1602, 0.9669], ["Al", 0.5502, 0.1498, 0.5042], ["O", 0.3345, 0.228, 0.8846], ["Al", 0.4498, 0.5402, 0.7558], ["Al", 0.5304, 0.8678, 0.5398], ["Al", 0.6805, 0.657, 0.9227], ["Al", 0.5746, 0.2846, 0.7305], ["O", 0.3111, 0.4905, 0.8813], ["O", 0.9462, 0.0361, 0.824], ["O", 0.5866, 0.6298, 0.4552], ["O", 0.7588, 0.9637, 0.9455], ["O", 0.3364, 0.1039, 0.5943], ["O", 0.4105, 0.8526, 0.5785], ["Al", 0.7853, 0.7795, 0.7387], ["O", 0.2872, 0.146, 0.802], ["O", 0.2548, 0.6607, 0.824], ["O", 0.4275, 0.4544, 0.4708], ["Al", 0.8617, 0.3616, 0.9168], ["Al", 0.8706, 0.8638, 0.9265], ["Al", 0.287, 0.1073, 0.8537], ["O", 0.2086, 0.053, 0.5211], ["O", 0.776, 0.8859, 0.7761], ["Al", 0.0222, 0.3225, 0.584], ["Al", 0.6845, 0.0022, 0.5813], ["O", 0.3405, 0.5072, 0.7135], ["O", 0.5686, 0.9773, 0.628], ["Al", 0.0878, 0.599, 0.5821], ["O", 0.3254, 0.3265, 0.5569], ["O", 0.7657, 0.1075, 0.6726], ["Al", 0.5479, 0.4233, 0.6406], ["O", 0.267, 0.9507, 0.645], ["Al", 0.9215, 0.6252, 0.9114], ["O", 0.7228, 0.6295, 0.7394], ["Al", 0.9459, 0.6708, 0.6663], ["Al", 0.3691, 0.2573, 0.7782], ["Al", 0.4063, 0.9734, 0.6154], ["O", 0.8985, 0.1074, 0.7447], ["O", 0.1837, 0.3442, 0.6643], ["O", 0.1544, 0.159, 0.4438], ["O", 0.1587, 0.6368, 0.9745], ["O", 0.7337, 0.302, 0.7448], ["Al", 0.6731, 0.4257, 0.5451], ["O", 0.8078, 0.7445, 0.895], ["Al", 0.3237, 0.3659, 0.6892], ["Al", 0.5888, 0.2944, 0.9074], ["O", 0.0483, 0.9615, 0.4758], ["Al", 0.8183, 0.8318, 0.5158], ["O", 0.8159, 0.686, 0.4912], ["O", 0.3226, 0.9289, 0.4443], ["O", 0.9333, 0.7278, 0.7223], ["O", 0.5325, 0.5795, 0.6557], ["Al", 0.9784, 0.5851, 0.744], ["O", 0.7674, 0.4222, 0.4992], ["O", 0.9701, 0.4553, 0.4706], ["O", 0.1383, 0.6504, 0.4451], ["Al", 0.1694, 0.0704, 0.6201], ["O", 0.6035, 0.1123, 0.9727], ["O", 0.3359, 0.4152, 0.7894], ["O", 0.2727, 0.7142, 0.6698], ["O", 0.5197, 0.9099, 0.9159], ["Al", 0.6417, 0.657, 0.6908], ["O", 0.0164, 0.0584, 0.6503], ["O", 0.2975, 0.7422, 0.9042], ["Al", 0.0875, 0.9337, 0.5316], ["Al", 0.8239, 0.5112, 0.6148], ["O", 0.3795, 0.8518, 0.9805], ["O", 0.7132, 0.3411, 0.9337], ["Al", 0.7027, 0.9552, 0.66], ["O", 0.9686, 0.2761, 0.7028], ["O", 0.7402, 0.4927, 0.8112], ["Al", 0.4669, 0.6003, 0.4995], ["Al", 0.8917, 0.2809, 0.7526], ["O", 0.3325, 0.9471, 0.8627], ["O", 0.8003, 0.9282, 0.6176], ["Al", 0.0305, 0.3911, 0.6712], ["Al", 0.899, 0.4621, 0.8211], ["O", 0.0041, 0.5893, 0.8013], ["Al", 0.3337, 0.3576, 0.9144], ["O", 0.6109, 0.6863, 0.9688]]}, "definitions": "The barrier for holes is the channel's valence edge less the insulator's, and that for electrons is the insulator's conduction edge less the channel's. By our own rule, the glass's valence edge passes over one filled level for every 20 anions, which in oxides usually puts it 0.2 to 0.7 eV under the highest, and with nitrogen can put it further. Its conduction edge passes over up to as many empty levels that are spread over fewer than ten atoms.", "run_times": ["r²SCAN and HSE06 on the channel's crystal in our DFT code (8 atoms): 15 s on 16 vCPUs (AMD EPYC).", "melt, quench and vibrations of the glass with PET-MAD, 6 runs (125 atoms): 1,840 to 2,189 s each on 4 vCPUs (Intel Xeon).", "r²SCAN relaxation of the glass in our DFT code, 6 runs (125 atoms): 111 to 282 s each on 16 vCPUs (AMD EPYC, Intel Xeon).", "levels of the glass in our DFT code, once with HSE06 and twice with dielectric-dependent PBE0, 6 runs (125 atoms): 141 to 354 s each on 16 vCPUs (AMD EPYC, Intel Xeon).", "melt and quench of the insulator on the channel with PET-MAD, 10 runs (245 atoms): 577 to 1,323 s each on 16 vCPUs (AMD EPYC, Intel Xeon).", "r²SCAN relaxation of the stack in our DFT code, 10 runs (245 atoms): 90 to 177 s each on 16 vCPUs (AMD EPYC)."]}